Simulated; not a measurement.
{"reaction": "AlH3(SMe2) → AlH3 + Me2S", "what": "Loss of SMe2 from (dimethyl sulfide)trihydridoaluminium as a neutral molecule, in the gas", "ligands": {"SMe2": "dimethyl sulfide"}, "about": "Each species is calculated as one uncharged molecule in vacuum, in its lowest form found, whatever its form in a real solid, liquid or vapour. Molecules are chosen to fill series, and some have never been made.", "series": ["Loss of SMe2 from MH3(SMe2) as a neutral molecule, in the gas", "Loss of L from AlH3L as a neutral molecule, in the gas", "Loss of SMe2 from Al(SMe2)Z3 as a neutral molecule, in the gas"], "method": {"program": "The DFT code, in Gaussian basis sets, with all electrons and scalar relativity (X2C).", "structures": "Shapes, conformers and spins were searched with the learned potential OrbMol-v2. The lowest few of each spin were then relaxed in PBE0-D3(BJ), which also gave the harmonic vibrations. That used x2c-TZVPPall on C and H, and the energies' basis on other atoms.", "energies": "Single points on those structures, each with a search for lower electronic states, in x2c-TZVPPall (quadruple zeta from K on) with added diffuse functions, and with no counterpoise correction. Open shells are unrestricted, and so is a singlet where that lowers it. Each species has the spin that is lowest in ωB97M-V, which is the main method. ωB97M(2) is a double hybrid.", "CCSD(T)": "On restricted Hartree–Fock orbitals, in x2c-TZVPPall, plus MP2's change on going to x2c-QZVPPall with added diffuse functions. Hf to Hg instead have cc-pwCVTZ-PP and cc-pwCVQZ-PP, with core potentials. The valence is correlated, with any shells just under it, and the rest is frozen. It isn't extrapolated to a complete basis.", "thermal_terms": "An ideal gas at 1 bar, of rigid rotors with PBE0-D3(BJ)'s unscaled harmonic vibrations. The entropy of modes under about 100 cm⁻¹ is damped by Grimme's formula. Only one conformer counts, so entropies and free energies of floppy molecules are rough. All the methods share these terms, and the spin–orbit shift.", "charges_and_bond_orders": "Intrinsic charges and spin populations come from the DFT code's own form of intrinsic atomic orbitals, and bond orders are Wiberg–Mayer indices in similar orbitals.", "spin_orbit_coupling": "Only degenerate radicals' first-order lowering is counted, from their PBE0 orbitals, or for a free atom from the DFT code's built-in PBE atom."}, "check_against_measurements": "On 25 measured binding enthalpies of neutral ligands (mostly CO on transition metals, and amines and ethers on group 13), ωB97M-V is off by a mean of 13 kJ/mol (12%), and misses the marks that were set beforehand. Its changes between like molecules are 52% off, and 23 of the 27 clear ones have the right sign. The other methods' mean errors are PBE0-D3(BJ) 14% (a miss), r²SCAN-D4 17% (a miss), ωB97M(2) 27% (a miss), CCSD(T) 9.9% on 18. CCSD(T)'s leaves out 2 cases with a free Cu atom or opposed spins, withheld by a rule made after this check showed that such values can be far off.", "check_of_the_search": "Of 139 random reactions that were searched again, with 2.5 times the effort and other random starts, 0 of 263 species and 2 of 32 saddles came out over 4 kJ/mol lower. The largest fall in a barrier was 41 kJ/mol (13%). The reaction enthalpies moved by a mean of 0.1 kJ/mol (0.04%). That leaves out 1 whose repeat hadn't ended.", "products_less_reactants": {"enthalpy_at_298_K_kJ_per_mol": {"ωB97M-V": 88.1, "PBE0-D3(BJ)": 97.1, "r²SCAN-D4": 98.0, "ωB97M(2)": 87.0, "CCSD(T)": 86.9}, "agreement": "The 5 values agree on its sign. They span 11 kJ/mol, or 13% of ωB97M-V's.", "its_parts_kJ_per_mol": {"ωB97M-V electronic energy": 94.9, "spin–orbit shift": 0.0, "PBE0-D3(BJ) zero-point energy": -9.0, "heating to 298 K": 2.1}, "PBE0-D3(BJ)_entropy_at_298_K_J_per_mol_K": 133, "ωB97M-V_Gibbs_energy_at_1_bar_kJ_per_mol": {"298 K": 48, "500 K": 21, "700 K": -5}, "D3(BJ)_dispersion's_part_of_PBE0's_value_kJ_per_mol": 10.3}, "the_broken_bond_in_PBE0-D3(BJ)": {"ligand": "SMe2", "distances_Å": {"Al–S": 2.438}, "bond_order": 0.52, "relaxed_force_constant_N_per_m": 76, "ligand's_intrinsic_charge_e": 0.32, "ligand's_Bader_charge_e": 0.02, "electronic_energy_to_part_the_unrelaxed_fragments_kJ_per_mol": 117, "their_relaxation_afterwards_kJ_per_mol": {"the rest": -12, "the ligand": -1}}, "ceilings_on_the_rate": {"method": "A rough ceiling, as no path was searched: the equilibrium constant, times the rate at which the two products would rejoin if every collision of hard spheres 5 Å across did so, and at most kT/h. A barrier to rejoining, a change of spin or the need to line up makes the real rate lower, perhaps by powers of ten. It's the forward rate alone, in the high-pressure limit, so a small molecule at a reactor's pressure can be far slower, and a surface far faster. The rates aren't checked against measurements, and an error of 10 kJ/mol changes one 8-fold at 300 °C. The methods share their entropies, whose error can be tenfold too, and isn't in the spread.", "200 °C": {"log10_of_the_rate_per_s": {"ωB97M-V": 7.2, "PBE0-D3(BJ)": 6.2, "r²SCAN-D4": 6.1, "ωB97M(2)": 7.3, "CCSD(T)": 7.3}, "spread_across_methods_in_powers_of_ten": 1.2, "in_ωB97M-V": {"set_by": "the products' parting", "ΔH_kJ_per_mol": 86, "log10_of_the_prefactor_of_exp(−ΔH/RT)_per_s": 16.7}}, "300 °C": {"log10_of_the_rate_per_s": {"ωB97M-V": 8.8, "PBE0-D3(BJ)": 8.0, "r²SCAN-D4": 7.9, "ωB97M(2)": 8.9, "CCSD(T)": 8.9}, "spread_across_methods_in_powers_of_ten": 1.0, "in_ωB97M-V": {"set_by": "the products' parting", "ΔH_kJ_per_mol": 85, "log10_of_the_prefactor_of_exp(−ΔH/RT)_per_s": 16.5}}, "400 °C": {"log10_of_the_rate_per_s": {"ωB97M-V": 9.9, "PBE0-D3(BJ)": 9.2, "r²SCAN-D4": 9.2, "ωB97M(2)": 10.0, "CCSD(T)": 10.0}, "spread_across_methods_in_powers_of_ten": 0.9, "in_ωB97M-V": {"set_by": "the products' parting", "ΔH_kJ_per_mol": 83, "log10_of_the_prefactor_of_exp(−ΔH/RT)_per_s": 16.4}}}, "species": [{"species": "AlH3(SMe2)", "name": "(dimethyl sulfide)trihydridoaluminium", "formula": "C2H9AlS", "spin": "singlet", "starts_relaxed": {"by the learned potential": 32, "by DFT, until clearly higher": 1}, "in_PBE0-D3(BJ)": {"bonds_to_the_centre": [{"ligand": "H", "count": 2, "distances_Å": {"Al–H": 1.597}, "bond_order": 0.92, "relaxed_force_constant_N_per_m": 196, "ligand's_intrinsic_charge_e": -0.24}, {"ligand": "H", "count": 1, "distances_Å": {"Al–H": 1.607}, "bond_order": 0.91, "relaxed_force_constant_N_per_m": 188, "ligand's_intrinsic_charge_e": -0.26}, {"ligand": "SMe2", "count": 1, "distances_Å": {"Al–S": 2.438}, "bond_order": 0.52, "relaxed_force_constant_N_per_m": 76, "ligand's_intrinsic_charge_e": 0.32}], "angles_degrees": {"H–Al–H": [117, 120], "H–Al–S": [96, 99]}, "centre's_charge_e": {"intrinsic": 0.42, "Bader": 2.23}, "dipole_moment_D": 4.7, "highest_filled_level_eV": -7.59, "orbital_gap_eV": 7.17, "zero_point_energy_kJ_per_mol": 255.9, "entropy_at_298_K_J_per_mol_K": 358, "strongest_harmonic_infrared_bands_[cm⁻¹,km/mol]": [[706, 119], [729, 465], [754, 257], [1819, 224], [1860, 381]], "atoms_Å": "Al 0.000 0.000 0.000; H 0.344 -1.502 -0.420; H -1.479 0.292 0.555; H 0.773 1.210 -0.700; C 0.031 -1.087 3.080; S 1.087 0.055 2.182; C 0.469 1.627 2.792; H 0.265 -2.086 2.717; H -1.015 -0.861 2.875; H 0.244 -1.024 4.146; H 0.683 1.719 3.856; H -0.601 1.703 2.599; H 0.993 2.408 2.244"}}, {"species": "AlH3", "name": "aluminium trihydride", "formula": "H3Al", "spin": "singlet", "starts_relaxed": {"by the learned potential": 16, "by DFT, until clearly higher": 3}, "in_PBE0-D3(BJ)": {"bonds_to_the_centre": [{"ligand": "H", "count": 3, "distances_Å": {"Al–H": 1.584}, "bond_order": 0.93, "relaxed_force_constant_N_per_m": 212, "ligand's_intrinsic_charge_e": -0.23}], "angles_degrees": {"H–Al–H": [120]}, "centre's_charge_e": {"intrinsic": 0.7, "Bader": 2.22}, "dipole_moment_D": 0.0, "highest_filled_level_eV": -8.57, "orbital_gap_eV": 6.8, "zero_point_energy_kJ_per_mol": 48.1, "entropy_at_298_K_J_per_mol_K": 208, "strongest_harmonic_infrared_bands_[cm⁻¹,km/mol]": [[702, 324], [785, 414], [1927, 516]], "atoms_Å": "Al 0.000 0.000 0.000; H 0.311 0.949 -1.230; H 1.128 -0.303 1.071; H -1.438 -0.645 0.160"}}, {"species": "Me2S", "name": "dimethyl sulfide", "formula": "C2H6S", "smiles": "CSC", "spin": "singlet"}], "run_times": ["search over shapes, conformers and spins, with the learned potential OrbMol-v2, 3 runs (4 to 13 atoms): 11 to 44 s each on 4 vCPUs (AMD EPYC, Intel Xeon).", "PBE0-D3(BJ) relaxations and vibrations, in the DFT code, 3 runs (4 to 13 atoms): 12 to 84 s each on 4 vCPUs (AMD EPYC).", "single points in four functionals, with PBE0's charges and bond orders, in the DFT code, 3 runs (4 to 13 atoms): 12 to 58 s each on 4 vCPUs (AMD EPYC).", "CCSD(T) in a triple-zeta basis, and MP2 in a quadruple-zeta one, in the DFT code (13 atoms): 24 s on 16 vCPUs (AMD EPYC).", "CCSD(T) in a triple-zeta basis, and MP2 in a quadruple-zeta one, in the DFT code (4 atoms): 5 s on 4 vCPUs (AMD EPYC).", "CCSD(T) in a triple-zeta basis, and MP2 in a quadruple-zeta one, in the DFT code (9 atoms): 10 s on 8 vCPUs (AMD EPYC).", "PBE0-D3(BJ) single points of the two unrelaxed fragments, in the DFT code (4 atoms): 8 s on 4 vCPUs (AMD EPYC)."]}